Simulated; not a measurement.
{"formula": "FeCo6Zn", "space_group": "P-6m2", "property": "electric field gradients and quadrupole couplings", "method": {"name": "r²SCAN", "program": "dft", "known_error": "In our tests on 74 crystals, none a known magnet or with a U, 83 quadrupole couplings lay typically 10% from the measured ones, but small ones can be far off, and in four salts with nearly degenerate d orbitals Fe's Mössbauer splittings were mostly 1.6 to 3 times too large."}, "notes": ["The gradients are for atoms at rest. Vzz is the tensor's principal value of largest size. A coupling is the size of eQVzz/h, for the isotope's tabulated quadrupole moment Q (Stone, IAEA, INDC(NDS)-0833, 2021). A site's number counts its element's sites in the structure's order.", "The gradients are those of the magnetic state, whose order, uneven filling of the orbitals or slight distortion can give a site a gradient or an asymmetry that the structure's symmetry forbids. Where it makes a site's atoms differ, the largest is given. An NQR line leaves out the hyperfine field of that order, which would split it.", "The remaining notes are on the crystal's structure and ground state.", "r²SCAN puts the magnetic metals Cr, Fe and Co too low in energy beside many of their compounds, so one that has been made can seem unstable, most of all where that element is among its competing phases.", "r²SCAN can give a metal moments that are too large, or that the real one lacks, and can choose the wrong order."], "caution": "Some of these results are doubtful; see the notes after them.", "values": {"sites": {"Fe": {"Vzz_1e21_V_per_m2": 0.34, "asymmetry": 0.0}, "Co1": {"Vzz_1e21_V_per_m2": -4.82, "asymmetry": 0.34, "Vzz_axis": "at right angles to c (towards a neighbouring Fe)", "isotope": "59Co", "quadrupole_coupling_size_MHz": 48.9, "highest_NQR_line_MHz": 10.4}, "Co2": {"Vzz_1e21_V_per_m2": 5.77, "asymmetry": 0.38, "Vzz_axis": "at right angles to c (towards a neighbouring Zn)", "isotope": "59Co", "quadrupole_coupling_size_MHz": 58.6, "highest_NQR_line_MHz": 12.4}, "Zn": {"Vzz_1e21_V_per_m2": -0.19, "asymmetry": 0.0, "isotope": "67Zn", "quadrupole_coupling_size_MHz": 0.548, "highest_NQR_line_MHz": 0.164}}}, "structure": {"cell": {"a": 5.005, "c": 4.103}, "sites": [["Fe", "1a", 0, 0, 0], ["Co", "3j", 0.5025, 0.4975, 0], ["Co", "3k", 0.8319, 0.1681, 0.5], ["Zn", "1d", "1/3", "2/3", 0.5]], "relaxed_in": "r²SCAN", "starting_structure": "a calculated one from the Alexandria database"}, "ground_state": {"method": "r²SCAN", "program": "dft", "energy_above_hull_meV_per_atom": 138, "magnetic_order": "ferromagnetic"}, "notes_on_the_results": {"notes": ["By Löwdin's projections, Co1's d orbitals hold 7.80 electrons, and dxy + dx²−y² − (dxz + dyz)/2 − dz² is −0.13, with z along the axis of Vzz; Co2's d orbitals hold 7.82 electrons, and dxy + dx²−y² − (dxz + dyz)/2 − dz² is +0.11, with z along the axis of Vzz. These counts move charge from anions to cations, so they compare only between sites with like neighbours, and to about 0.03 electron. A positive imbalance makes Vzz more positive, but uneven p orbitals, which aren't counted, often outweigh it.", "At Fe and Zn, a coarser mesh of k-points may change the gradient by up to a quarter, or by 0.04 × 10²¹ V/m² where it is small."]}, "run_times": {"this_property": ["r²SCAN single point with electric field gradients, 2 runs (8 atoms, spin-polarised): 51 s (2,704 k-points) and 3.5 min (5,120 k-points) on 16 vCPUs.", "r²SCAN single point (8 atoms, 1,200 k-points, spin-polarised): 3.2 min on 4 vCPUs (Intel Xeon).", "Together these used 82 vCPU-minutes."]}}